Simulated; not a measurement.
{"formula": "Bi2MnF8", "space_group": "C2/m", "property": "effective masses", "method": {"name": "r²SCAN+U without spin–orbit coupling or phonons, as the bare bands' conductivity masses, averaged over each edge's carriers at 300 K", "program": "The DFT code and BoltzTraP2 26.3.1"}, "notes": ["A carrier's mass is the harmonic mean over directions.", "The distance to the next band is the least at one k-point, among the states within 0.1 eV of the edge.", "The masses are averaged over magnetic domains.", "Spin–orbit coupling on its heavy atoms can change the masses markedly.", "The moments are held in their order, which a real crystal may have lost at 300 K. Another order, even of nearly the same energy, can halve or double a heavy mass.", "These masses can depend strongly on the U, and with the same U two codes differed by a quarter in one of our tests. Real carriers in such a crystal may hop as small polarons, which are left out.", "The remaining notes are on the crystal's structure and ground state.", "In our tests on five chlorides and bromides, the gap in r²SCAN with a U was up to 1.5 eV too narrow. We have tested no fluoride, whose gap may be several eV too narrow.", "With spin–orbit coupling a gap in r²SCAN+U is usually too narrow, so it needn't be nearer the real one than the gap without.", "r²SCAN+U can choose the wrong magnetic order, or give one to a crystal that really has none."], "caution": "Some of these results are doubtful; see the notes after them.", "structure": {"cell": {"a": 13.727, "b": 3.931, "c": 5.352, "beta": 110.99}, "sites": [["Bi", "4i", 0.3364, 0, 0.3347], ["Mn", "2a", 0, 0, 0], ["F", "4i", 0.0939, 0, 0.4262], ["F", "4i", 0.1579, 0, 0.9565], ["F", "4i", 0.2879, 0, 0.6938], ["F", "4i", 0.4844, 0, 0.2219]], "relaxed_in": "r²SCAN+U (U = 1.7 eV on Mn)", "starting_structure": "a calculated one from the Alexandria database"}, "values": {"electron_mass_mₑ": 0.82, "electron_masses_by_direction_mₑ": {"along b": 0.66, "at 3° from the normal to the ab plane": 0.67, "at 3° from a": 1.6}, "electron_density_of_states_mass_mₑ": 0.87, "effective_density_of_conduction_states_at_300_K_per_cm3": 2e+19, "distance_to_the_next_conduction_band_of_its_spin_eV": 0.93, "hole_mass_mₑ": 9.2, "hole_masses_by_direction_mₑ": {"at 33° from [101]": 4.6, "at 16° from [10−1]": 18, "along b": 18}, "hole_density_of_states_mass_mₑ": 9.9, "effective_density_of_valence_states_at_300_K_per_cm3": 7.9e+20, "distance_to_the_next_valence_band_of_its_spin_eV": 0.26}, "ground_state": {"method": "r²SCAN+U", "program": "dft", "energy_above_hull_meV_per_atom": 44, "magnetic_order": "antiferromagnetic"}, "notes_on_the_results": {"notes": ["The magnetic cell is twice as large as the crystal's primitive cell. That folds the bands, so the next band can be the same one, brought from another wavevector."], "on_the_method": {"known_error": "We have no test on magnets or on bands as narrow as its holes', whose masses depend strongly on the functional and the U, and whose real carriers often hop as small polarons."}}, "run_times": {"this_property": ["r²SCAN+U single point with band energies, 5 runs (22 atoms, 192 k-points, spin-polarised): from 30 s (bands at 157 k-points) to 76 s (bands at 320 k-points) on 16 vCPUs (AMD EPYC), summing to 4.8 min.", "BoltzTraP2, band interpolation and Boltzmann transport (22 atoms, 8 bands, 539 irreducible k-points): 11 s on 4 vCPUs (Intel Xeon).", "Together these used 77 vCPU-minutes."]}}